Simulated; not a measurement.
{"material": "amorphous Zr₅₇W₂₂Si₂₁", "family": "amorphous metals", "design": {"base": "Zr", "second": "W", "second_percent": 22, "third": "Si", "third_percent": 21, "fourth": null, "fourth_percent": 0}, "nominal_atomic_percent": {"Si": 21.0, "W": 22.0, "Zr": 57.0}, "method": "One cell of this glass, which learned potentials quenched from the melt and DFT then relaxed. One cell's values scatter about the glass's. So fast a quench leaves more disorder than a real glass has, and the composition may really crystallise or unmix. VASP then calculated the cells in r²SCAN at one k-point, without spin. A cell counts as relaxed if no force is over 0.15 eV/Å. For the moduli, our DFT code relaxed the atoms of this cell further, to a tolerance of 0.01 eV/Å, in r²SCAN at one k-point, at VASP's volume and with spin treated as in VASP. No atom moved by more than 0.04 Å. Our DFT code then relaxed the atoms again under each of six strains, at ±1%. A cell gives no moduli if an atom then moves by over 0.15 Å. One k-point is coarse for a metal, so a finer mesh could move the moduli either way. The moduli are Voigt's averages, an upper bound. Neighbours are counted within the mean of their solid-angle shells, and their means are over the atoms. The mean bond length averages each kind of bond's median. The formation energy is from the elements' crystals and molecules, whose runs had their own cutoff and k-meshes, with no correction.", "check_against_measurements": {"summary": "Against measurements on amorphous metals, this method's mean error, and its root-mean-square error in a change, were: density 3% high and 9% (31 cases); Young's modulus 9% low and 17% (58 cases, and 2 with no value). Over amorphous materials of all sorts, they were 1% high and 2% for 50 bond lengths, and 1% high and 13% for 53 coordination numbers. No formation energy or thermal conductivity was compared. Magnetisations were compared almost only for alloys rich in Fe, Co and Ni. The spins start parallel, so a dilute alloy can keep a moment here and really be no ferromagnet, as Co₄₅Y₅₅ did, with 0.12 T. Moduli for which DFT relaxed the atoms under strain, as here, weren't compared with measurements. In those that were, a learned potential proposed how the atoms shift, which relaxes them less fully, and so gives stiffer values. So this record's method is probably further below measured moduli, on average, than that comparison shows.", "properties": {"density": {"bar": "missed, with an error in a change of 9%, against a bar of 5.5% and 80% for predicting no change", "least_change_taken_as_resolved": "10%"}, "Young's modulus": {"bar": "unchecked", "least_change_taken_as_resolved": "22%"}}}, "atoms_in_the_cell": {"Si": 21, "W": 22, "Zr": 57}, "density_g_per_cm3": 8.304, "youngs_modulus_gpa": 101.795, "mean_coordination": 12.16, "mean_bond_length_angstrom": 3.055, "formation_energy_ev_per_atom": -0.194, "bulk_modulus_gpa": 128.248, "shear_modulus_gpa": 37.214, "failures": [], "structure_from_the_learned_potential": {"cubic_cell_side_angstrom": 12.53, "positions_angstrom": {"Si": [[2.112, 12.355, 6.92], [7.922, 3.83, 5.141], [0.398, 10.119, 4.048], [9.061, 7.197, 12.263], [8.431, 6.588, 3.605], [0.746, 4.309, 9.751], [9.119, 0.982, 2.362], [9.077, 5.432, 8.705], [4.931, 10.249, 1.084], [1.902, 1.061, 3.707], [7.658, 11.728, 4.913], [5.131, 5.826, 6.909], [0.165, 6.134, 5.147], [8.598, 0.037, 11.975], [3.912, 2.156, 7.264], [9.692, 8.802, 6.782], [11.694, 2.782, 6.244], [3.573, 7.07, 3.496], [3.008, 4.38, 11.677], [8.576, 4.364, 12.416], [11.478, 8.15, 10.28]], "W": [[11.035, 3.893, 8.364], [10.661, 11.889, 0.962], [0.632, 4.861, 7.203], [8.586, 11.502, 9.562], [4.297, 1.843, 11.901], [2.709, 11.217, 4.713], [5.929, 3.452, 6.623], [8.195, 9.254, 4.541], [0.936, 9.059, 8.923], [11.821, 9.663, 1.764], [10.763, 10.24, 8.956], [4.581, 6.441, 11.001], [0.243, 0.841, 12.3], [10.772, 12.442, 10.802], [5.365, 10.643, 4.104], [6.582, 4.767, 8.757], [11.874, 2.307, 10.315], [9.704, 11.294, 6.45], [1.972, 2.15, 10.822], [8.527, 3.307, 7.416], [5.347, 3.137, 2.078], [7.456, 6.001, 10.77]], "Zr": [[10.928, 8.067, 4.443], [6.592, 8.698, 11.92], [3.69, 4.938, 1.745], [2.899, 12.004, 12.2], [7.692, 0.53, 7.361], [8.514, 3.679, 2.591], [5.82, 4.019, 11.64], [10.739, 5.38, 10.831], [1.755, 8.232, 5.448], [11.802, 7.47, 0.377], [12.507, 0.344, 5.368], [1.4, 6.787, 10.724], [2.283, 2.248, 1.321], [7.017, 1.782, 0.686], [10.268, 2.339, 0.173], [2.728, 7.089, 8.05], [4.853, 8.217, 5.598], [10.69, 0.848, 8.036], [3.64, 4.225, 9.005], [0.777, 3.571, 4.22], [9.618, 9.933, 11.753], [5.72, 7.673, 8.822], [0.905, 11.862, 2.058], [0.426, 4.216, 0.126], [3.876, 2.632, 4.437], [9.101, 8.691, 1.953], [4.306, 0.13, 2.4], [2.895, 5.227, 5.509], [7.131, 9.893, 6.916], [0.323, 10.121, 11.73], [8.823, 2.618, 10.15], [2.686, 9.532, 2.568], [8.793, 8.076, 9.382], [10.364, 11.265, 3.674], [11.689, 1.835, 2.603], [10.449, 5.505, 1.868], [5.969, 11.972, 11.672], [1.032, 6.469, 2.679], [7.485, 11.283, 1.97], [5.828, 5.189, 4.124], [6.678, 1.615, 3.958], [12.42, 10.209, 6.668], [6.872, 6.047, 1.191], [3.365, 10.07, 7.523], [1.24, 2.278, 7.858], [3.472, 9.27, 10.518], [3.618, 0.274, 9.252], [0.796, 12.01, 9.383], [11.525, 7.043, 7.684], [5.887, 10.785, 9.187], [7.849, 6.608, 6.407], [5.966, 1.912, 9.298], [3.508, 7.666, 0.61], [6.004, 8.273, 2.793], [9.563, 1.519, 5.071], [4.959, 12.459, 6.153], [10.37, 4.891, 5.16]]}}, "structure_relaxed_by_dft": {"cubic_cell_side_angstrom": 12.528, "positions_angstrom": {"Si": [[2.186, 12.464, 6.903], [7.922, 3.882, 5.133], [0.405, 10.138, 4.069], [9.006, 7.194, 12.284], [8.358, 6.589, 3.597], [0.794, 4.362, 9.737], [9.114, 1.022, 2.408], [9.061, 5.421, 8.681], [5.014, 10.306, 1.167], [1.849, 1.104, 3.73], [7.665, 11.75, 4.855], [5.094, 5.807, 6.889], [0.151, 6.156, 5.082], [8.601, 12.516, 11.92], [3.943, 2.09, 7.297], [9.705, 8.698, 6.762], [11.544, 2.782, 6.335], [3.589, 7.114, 3.476], [3.047, 4.324, 11.676], [8.534, 4.35, 12.38], [11.508, 8.113, 10.31]], "W": [[11.062, 3.915, 8.469], [10.655, 11.948, 0.96], [0.643, 4.838, 7.134], [8.62, 11.448, 9.554], [4.335, 1.858, 11.906], [2.686, 11.276, 4.738], [5.948, 3.393, 6.595], [8.219, 9.268, 4.556], [0.94, 9.029, 8.874], [11.796, 9.733, 1.802], [10.838, 10.213, 8.99], [4.607, 6.434, 11.142], [0.271, 0.799, 12.287], [10.806, 12.385, 10.801], [5.398, 10.65, 4.07], [6.586, 4.723, 8.712], [11.881, 2.303, 10.316], [9.686, 11.212, 6.467], [1.963, 2.153, 10.823], [8.616, 3.247, 7.377], [5.246, 3.128, 1.983], [7.403, 6.02, 10.728]], "Zr": [[10.94, 8.092, 4.406], [6.55, 8.706, 11.926], [3.667, 5.073, 1.657], [2.946, 11.931, 12.259], [7.738, 0.491, 7.365], [8.499, 3.704, 2.569], [5.85, 3.987, 11.507], [10.691, 5.386, 10.856], [1.76, 8.231, 5.453], [11.744, 7.438, 0.416], [12.495, 0.382, 5.403], [1.5, 6.806, 10.854], [2.293, 2.288, 1.336], [7.034, 1.756, 0.644], [10.242, 2.332, 0.137], [2.659, 7.007, 8.053], [4.851, 8.229, 5.618], [10.72, 0.78, 8.063], [3.629, 4.181, 8.975], [0.661, 3.558, 4.317], [9.661, 9.895, 11.78], [5.65, 7.635, 8.828], [0.922, 11.888, 2.073], [0.398, 4.19, 0.1], [3.873, 2.581, 4.487], [9.094, 8.696, 1.962], [4.312, 0.181, 2.401], [2.894, 5.214, 5.44], [7.136, 9.873, 6.926], [0.401, 10.07, 11.801], [8.823, 2.544, 10.103], [2.728, 9.626, 2.609], [8.769, 8.126, 9.369], [10.348, 11.272, 3.701], [11.696, 1.897, 2.565], [10.472, 5.495, 1.918], [5.994, 11.936, 11.625], [1.07, 6.418, 2.606], [7.553, 11.31, 1.926], [5.782, 5.154, 4.103], [6.665, 1.683, 3.945], [12.443, 10.266, 6.669], [6.785, 6.025, 1.185], [3.32, 10.071, 7.478], [1.224, 2.285, 7.896], [3.383, 9.377, 10.45], [3.623, 0.285, 9.298], [0.861, 11.984, 9.416], [11.618, 7.049, 7.693], [5.843, 10.74, 9.137], [7.792, 6.615, 6.409], [6.009, 1.844, 9.244], [3.468, 7.887, 0.647], [6.018, 8.269, 2.823], [9.524, 1.495, 5.076], [4.996, 12.441, 6.116], [10.33, 4.944, 5.229]]}}, "run_times": ["tight r²SCAN relaxation in our DFT code, 6 runs (100 atoms): 42 to 50 s each on 16 vCPUs (AMD EPYC).", "r²SCAN relaxations in our DFT code at a strain of each sign, 20 runs (100 atoms): 51 to 156 s each on 16 vCPUs (AMD EPYC, Intel Xeon)."]}